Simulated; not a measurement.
{"material": "Zr3Al", "space_group": "Pm-3m (221)", "method": "Plane-wave PAW DFT in our DFT code, on a perfect, fully ordered crystal, which may really be disordered, or stable only at another pressure or temperature. The main method, r²SCAN, relaxed it at 0 K within its space group, and searched its primitive cell for a lower electronic or magnetic state. Its Fermi surface is in r²SCAN, PBEsol, LAK (the meta-GGA of Lebeda, Aschebrock and Kümmel), HSE06 and r²SCAN with spin–orbit coupling, all from that structure and any moments, with no further search. Spin–orbit coupling is left out unless it's named. The interpolated bands were cut into sheets at a row of energies, for a thermal mean at 295 K, and Chambers's formula was summed over the electrons' semiclassical orbits on them, without magnetic breakdown. Except in any section on phonons, the scattering isn't calculated. Every state is assumed to have either the same mean free path λ or the same relaxation time, whose size then cancels from the weak-field Hall coefficient. In r²SCAN with spin–orbit coupling the sheets are the program's coarser ones, since the run with the usual ones failed. The Hall tensors for assumed scattering in r²SCAN with spin–orbit coupling, at 295 K, and any bands' parts of them, come instead from further runs, in which our own code summed the weak-field limit of Chambers's formula over the sheets' triangles, with no orbits. Those sheets were cut at the usual accuracy, though in r²SCAN with spin–orbit coupling without the program's optional refinement.", "definitions": "The Hall tensor R is that of E = (R B) × J, and is negative for electrons. Its mean is a third of its trace. The Hall density is 1/|eR|, from that mean, and counts the carriers only for a single round pocket. ρλ is the resistivity times an equal path, and its mean is that of the mean conductivity. The Hall mobility is the size of the mean R over the mean resistivity, so in an anisotropic metal it mixes directions. It's left out where the anisotropy is extreme, or puts it above the mobility for every choice of axes. The ballistic conductance is per area of the named plane. x lies along a, y in the plane of a and b, and z at right angles to both.", "tests": "Our tests, as shares of a Hall tensor's largest component (or of 0.5e-10 m³/C, if that is more), for assumed scattering: in the main method, finer meshes and sheets moved about 4,000 metals' tensors at 0 K by a median 0.3%, about one in 100 by over 10%, and the worst by 56%. Our own sum over the triangles stands in for the orbits where the usual sheets failed, where ρλ differs over tenfold between directions, or where the tensors at 0 and 295 K lie very far apart. In PBEsol, VASP with BoltzTraP2 repeated 131 cells of up to 8 atoms within a median 2.5% for equal paths and 5% for equal times, though a tenth were over about 20% off, and the worst 73%. The finer settings moved the mean transverse magnetoresistance at 100 T nm by a median 0.3% of itself and up to 20%, where it's over 0.001%. HSE06's k-mesh is twice as coarse as the others', and neither it nor the phonons' meshes were tested.", "lab_check": "Our Hall coefficients missed their lab check, which was fixed beforehand for equal paths. In 15 nonmagnetic compounds at room temperature, two of them silicides and none an aluminide, the main method's differed from the measured ones by a median 59%, with one sign wrong, and 5 of 14 elements' signs were wrong too. For equal times the compounds' differed by 57%, with no sign wrong. With the phonons' own scattering they differed by 39%, with no sign wrong, in the 14 that gave a value. Most of the measurements are of films or were read off figures, and three doubtful ones were left out. Other studies of three of our worst misses, which we looked for only afterwards, differ from those used by up to tenfold and lie nearer to ours, so these figures may overstate our errors up to twofold.", "series": ["The Al–Zr system: Hall coefficients", "Crystals in Pm-3m with 1 Al and 3 X in the primitive cell: Hall coefficients"], "doubts": ["Some of these results are doubtful; see the notes after them."], "with_the_phonons'_scattering": {"method": "The linearised Boltzmann equation was solved at 295 K, at each functional's own 0 K lattice and without spin–orbit coupling, with harmonic phonons and their couplings from density-functional perturbation theory. It leaves out thermal expansion, anharmonicity, defects and all other scattering. The mean free path is ρλ over the resistivity, averaged over three axes.", "doubts": ["Some of these results are doubtful; see the notes after them."], "by_method": {"r²SCAN": {"Hall_coefficient_1e-10_m3_C": 1.27, "resistivity_uohm_cm": 36.0, "mean_free_path_nm": 4.07, "Hall_mobility_cm2_V_s": 3.5, "cell_lengths_A": [4.377, 4.377, 4.377]}, "PBEsol": {"Hall_coefficient_1e-10_m3_C": -0.089, "resistivity_uohm_cm": 31.1, "mean_free_path_nm": 4.61, "Hall_mobility_cm2_V_s": 0.29, "cell_lengths_A": [4.329, 4.329, 4.329]}, "RPBE": {"Hall_coefficient_1e-10_m3_C": 0.946, "resistivity_uohm_cm": 34.8, "mean_free_path_nm": 4.29, "Hall_mobility_cm2_V_s": 2.7, "cell_lengths_A": [4.414, 4.414, 4.414]}}, "the_resistivity's_lab_check": "This method missed its lab check. At room temperature the main method differed from the measured phonon-limited resistivities of 10 compounds by a factor of 1.6 on average (7 too low). Studies of one compound can differ by 70%. It differed from 16 less certain values, most of which include defects' resistance, by a factor of 1.9 on average (15 too low).", "notes_on_the_results": {"doubts": ["In PBEsol the program puts the Hall tensor's numerical error at over 5%.", "With the phonons' scattering, the methods disagree on the mean Hall coefficient's sign."]}}, "Hall_coefficient_at_295_K_for_assumed_scattering_1e-10_m3_C": {"r²SCAN": {"equal_mean_free_paths": 3.45, "equal_relaxation_times": 2.05}, "PBEsol": {"equal_mean_free_paths": 2.26, "equal_relaxation_times": 1.08}, "LAK": {"equal_mean_free_paths": 3.19, "equal_relaxation_times": 1.9}, "HSE06": {"equal_mean_free_paths": 3.12, "equal_relaxation_times": 1.91}, "r²SCAN with spin–orbit coupling": {"equal_mean_free_paths": 3.45, "equal_relaxation_times": 2.08}}, "its_mean_for_equal_paths": {"sign": "All 5 methods with a value have it positive, though they share that assumption.", "range_across_methods_1e-10_m3_C": 1.19, "as_percent_of_their_mean_size": 38.0}, "by_band_in_r²SCAN_for_equal_paths": {"about": "The bands near the Fermi level, upwards in energy, but for those with next to no part. Two that a screw axis sticks together on a face of the zone count as one.", "bands": [{"percent_of_the_conductivity": 0.0, "part_of_the_mean_Hall_coefficient_1e-10_m3_C": 0.012}, {"percent_of_the_conductivity": 99.6, "part_of_the_mean_Hall_coefficient_1e-10_m3_C": 3.79}, {"percent_of_the_conductivity": 0.4, "part_of_the_mean_Hall_coefficient_1e-10_m3_C": -0.355}]}, "magnetoresistance": {"about": "The rise of the resistivity in a field, in % and to no finer than 0.001, for equal paths. It depends only on the field times the path. A mean is over fields and currents along x, y and z. These values have no lab check.", "transverse_mean": {"r²SCAN": {"100 T nm": 1.5, "1000 T nm": 33.0}, "PBEsol": {"100 T nm": 1.7, "1000 T nm": 32.0}, "LAK": {"100 T nm": 1.4, "1000 T nm": 35.0}, "HSE06": {"100 T nm": 1.4, "1000 T nm": 36.0}, "r²SCAN with spin–orbit coupling": {"100 T nm": 1.5, "1000 T nm": 33.0}}, "longitudinal_mean": {"r²SCAN": {"100 T nm": 0.85, "1000 T nm": 10.0}, "PBEsol": {"100 T nm": 0.86, "1000 T nm": 9.6}, "LAK": {"100 T nm": 0.79, "1000 T nm": 12.0}, "HSE06": {"100 T nm": 0.78, "1000 T nm": 11.0}, "r²SCAN with spin–orbit coupling": {"100 T nm": 0.82, "1000 T nm": 10.0}}}, "Fermi_surface": {"r²SCAN": {"rho_lambda_1e-16_ohm_m2": 14.6, "mean_speed_1e5_m_s": 4.16, "ballistic_conductance_1e15_S_m2": {"(001)": 0.515, "(110)": 0.514, "(111)": 0.496}}, "PBEsol": {"rho_lambda_1e-16_ohm_m2": 14.7, "mean_speed_1e5_m_s": 4.07, "ballistic_conductance_1e15_S_m2": {"(001)": 0.511, "(110)": 0.511, "(111)": 0.491}}, "LAK": {"rho_lambda_1e-16_ohm_m2": 14.4, "mean_speed_1e5_m_s": 4.05, "ballistic_conductance_1e15_S_m2": {"(001)": 0.523, "(110)": 0.521, "(111)": 0.505}}, "HSE06": {"rho_lambda_1e-16_ohm_m2": 14.6, "mean_speed_1e5_m_s": 4.68, "ballistic_conductance_1e15_S_m2": {"(001)": 0.515, "(110)": 0.513, "(111)": 0.497}}, "r²SCAN with spin–orbit coupling": {"rho_lambda_1e-16_ohm_m2": 14.6, "mean_speed_1e5_m_s": 4.13, "ballistic_conductance_1e15_S_m2": {"(001)": 0.515, "(110)": 0.513, "(111)": 0.496}}}, "at_0_K": {"Hall_coefficient_1e-10_m3_C": {"r²SCAN": {"equal_mean_free_paths": 4.12, "equal_relaxation_times": 2.58}}, "largest_change_of_a_component_with_finer_meshes_and_sheets_in_r²SCAN": {"equal_mean_free_paths": {"1e-10_m3_C": 0.009, "percent_of_the_largest_component": 0.2}, "equal_relaxation_times": {"1e-10_m3_C": 0.005, "percent_of_the_largest_component": 0.2}}}, "copper_calculated_likewise": {"Hall_coefficient_at_295_K_1e-10_m3_C": {"with_the_phonons'_scattering": {"r²SCAN": -0.399, "PBEsol": -0.389, "RPBE": -0.477}, "equal_mean_free_paths": {"r²SCAN": -0.357, "PBEsol": -0.358, "LAK": -0.35, "HSE06": -0.375}, "equal_relaxation_times": {"r²SCAN": -0.452, "PBEsol": -0.453, "LAK": -0.444, "HSE06": -0.472}}, "transverse_magnetoresistance_at_100_T_nm_percent": {"r²SCAN": 0.027, "PBEsol": 0.027, "LAK": 0.027, "HSE06": 0.028}}, "structure_in_r²SCAN": {"conventional_cell": {"lengths_A": [4.3774, 4.3774, 4.3774], "angles_deg": [90.0, 90.0, 90.0]}, "primitive_vectors_A": [[4.3774, 0.0, 0.0], [0.0, 4.3774, 0.0], [0.0, 0.0, 4.3774]], "fractional_sites": [["Zr", 0.0, 0.5, 0.5], ["Zr", 0.5, 0.5, 0.0], ["Zr", 0.5, 0.0, 0.5], ["Al", 0.0, 0.0, 0.0]]}, "notes_on_the_results": {"doubts": ["In HSE06 the program warned of a possible lower state, with a gap or unpaired spins, though true metals can get that warning too. None was searched for.", "The mean Hall coefficient's sign depends on the scattering: r²SCAN's for equal paths is the opposite of that for the phonons' own scattering in PBEsol, and so may be wrong."]}, "run_times": ["r²SCAN relaxation of the crystal, with a search for lower electronic states, in our DFT code (4 atoms): 27 s on 16 vCPUs (AMD EPYC).", "r²SCAN Fermi sheets at 295 K, with their orbits in a magnetic field, in our DFT code (4 atoms): 168 s on 16 vCPUs (AMD EPYC).", "r²SCAN Fermi sheets at 0 K, with their orbits in a magnetic field, in our DFT code, 2 runs (4 atoms): 6 to 16 s each on 16 vCPUs (AMD EPYC, Intel Xeon).", "PBEsol Fermi sheets at 295 K, with their orbits in a magnetic field, in our DFT code (4 atoms): 133 s on 16 vCPUs (Intel Xeon).", "LAK Fermi sheets at 295 K, with their orbits in a magnetic field, in our DFT code (4 atoms): 99 s on 16 vCPUs (AMD EPYC).", "HSE06 Fermi sheets at 295 K, with their orbits in a magnetic field, in our DFT code (4 atoms): 93 s on 16 vCPUs (Intel Xeon).", "r²SCAN with spin–orbit coupling Fermi sheets at 295 K, with their orbits in a magnetic field, in our DFT code, in which at least one calculation stopped for want of memory: 29 s on 16 vCPUs (AMD EPYC).", "r²SCAN with spin–orbit coupling Fermi sheets at 295 K, with their orbits in a magnetic field, in our DFT code (4 atoms): 20 s on 16 vCPUs (AMD EPYC).", "r²SCAN phonons and their Hall coefficient, in our DFT code (4 atoms): 357 s on 32 vCPUs (AMD EPYC 9755).", "PBEsol relaxation of the crystal, with a search for lower electronic states, in our DFT code (4 atoms): 21 s on 32 vCPUs (AMD EPYC).", "PBEsol phonons and their Hall coefficient, in our DFT code (4 atoms): 593 s on 32 vCPUs (Intel Xeon).", "RPBE relaxation of the crystal, with a search for lower electronic states, in our DFT code (4 atoms): 28 s on 32 vCPUs (AMD EPYC).", "RPBE phonons and their Hall coefficient, in our DFT code (4 atoms): 293 s on 32 vCPUs (Intel Xeon).", "r²SCAN with spin–orbit coupling Fermi sheets at 295 K, for the sum over their triangles, in our DFT code (4 atoms): 33 s on 16 vCPUs (AMD EPYC)."]}